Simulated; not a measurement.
{"material": "amorphous La₄₉Al₂₈Zr₂₃ oxide", "family": "amorphous high-κ oxides", "design": {"base": "La", "second": "Al", "second_percent": 28, "third": "Zr", "third_percent": 23, "fourth": null, "fourth_percent": 0, "nitrogen": 0}, "nominal_atomic_percent": {"Al": 10.71, "La": 18.74, "O": 61.76, "Zr": 8.8}, "method": "One cell of this glass, which learned potentials quenched from the melt and DFT then relaxed. One cell's values scatter about the glass's. Springs kept the hot anions from pairing. So fast a quench leaves more disorder than a real glass has, and the composition may really crystallise or unmix. VASP then calculated the cells in r²SCAN+rVV10 at one k-point, without spin. A cell counts as relaxed if no force is over 0.15 eV/Å. A learned potential proposes how the ions follow a strain or a field, and directions in which it slides are pinned. That can leave one cell's modulus a fifth too high. The moduli are Voigt's averages, an upper bound. Neighbours are counted within 1.32 times the cation's usual distance to its three nearest anions, and their means are over the cations. The mean bond length averages each kind of bond's median. The formation energy is from the elements' crystals and molecules, whose runs had their own cutoff and k-meshes, with no correction. The electrons' responses are plain r²SCAN's. The spectrum is of independent electrons on a finer mesh, with the empty bands raised by HSE06's shift. Tauc's line is fitted where α is 30,000 to 200,000 per cm, and no gap is given where it ends well below the cells' lowest transitions. The index is at 633 nm, from ε∞ in a finite field, with that spectrum's dispersion.", "check_against_measurements": {"summary": "Against measurements on dense films and bulk glasses of oxides and oxynitrides, this method's mean error, and its root-mean-square error in a change, were: density 1% low and 5% (45 cases); Young's modulus 18% low and 21% (29 cases); index 1% high and 3% (34 cases); dielectric constant κ 3% low and 37% (76 cases); Tauc gap 13% low and 23% (31 cases, and 1 with no value). Over amorphous materials of all sorts, they were 1% high and 2% for 50 bond lengths, and 1% high and 13% for 53 coordination numbers. No formation energy or thermal conductivity was compared.", "properties": {"density": {"bar": "met", "least_change_taken_as_resolved": "12%"}, "Young's modulus": {"bar": "missed, with an error in a change of 21% (23% among films), against a bar of 11% and 64% for predicting no change", "least_change_taken_as_resolved": "26%"}, "refractive index": {"bar": "missed, with an error in a change of 4.1% among films, against a bar of 3.5% and 19% for predicting no change", "least_change_taken_as_resolved": "7%"}, "dielectric constant κ": {"bar": "missed, with an error in a change of 37% (45% among films), against a bar of 15% and 90% for predicting no change", "least_change_taken_as_resolved": "57%"}, "Tauc gap": {"bar": "missed, with an error in a change of 23%, against a bar of 9% and 39% for predicting no change", "least_change_taken_as_resolved": "26%"}, "mean bond length": {"bar": "missed, with an error in a change of 2.7% among films, against a bar of 2% and 22% for predicting no change", "least_change_taken_as_resolved": "4%"}, "mean coordination number": {"bar": "missed, with an error in a change of 13% (15% among films), against a bar of 10% and 69% for predicting no change", "least_change_taken_as_resolved": "17%"}}}, "known_limit": "In the comparison with measurements, five of nine films with much La or Zr had a calculated κ of 1.6 to 1.8 times the measured one, though two of LaLuO₃ had a third too little. So a rise in κ that comes from adding either may not be real.", "atoms_in_the_cell": {"Al": 11, "La": 19, "O": 63, "Zr": 9}, "density_g_per_cm3": 5.342, "youngs_modulus_gpa": 89.968, "mean_coordination": 5.974, "mean_bond_length_angstrom": 2.274, "formation_energy_ev_per_atom": -3.588, "static_dielectric_constant": 19.485, "refractive_index": 1.99, "tauc_gap_ev": 5.273, "bulk_modulus_gpa": 84.883, "shear_modulus_gpa": 33.993, "electronic_dielectric_constant": 3.848, "hse06_gap_between_levels_at_gamma_ev": 5.115, "failures": [], "structure_from_the_learned_potential": {"cubic_cell_side_angstrom": 11.418, "positions_angstrom": {"Al": [[8.316, 3.655, 3.094], [8.589, 0.691, 10.489], [0.344, 6.266, 6.811], [0.1, 0.894, 9.552], [11.307, 7.556, 3.822], [6.962, 5.324, 8.888], [9.143, 6.513, 2.223], [5.246, 10.366, 6.499], [2.003, 3.327, 9.278], [8.691, 0.027, 1.737], [3.839, 0.211, 4.366]], "La": [[5.651, 5.874, 3.063], [5.793, 0.797, 1.987], [4.892, 1.828, 9.184], [10.573, 9.432, 7.146], [11.098, 9.509, 0.59], [1.091, 5.539, 1.42], [7.991, 9.556, 4.128], [2.895, 8.244, 5.664], [3.643, 4.646, 6.85], [10.909, 2.344, 1.041], [9.916, 6.246, 10.039], [7.496, 8.625, 11.391], [3.713, 8.825, 1.901], [7.385, 3.724, 0.026], [0.603, 10.47, 3.7], [8.752, 6.122, 5.643], [4.071, 9.586, 9.32], [1.7, 1.062, 6.713], [9.917, 2.998, 7.734]], "O": [[2.634, 8.182, 8.199], [8.312, 4.193, 9.089], [3.629, 4.357, 2.653], [9.947, 1.606, 9.916], [1.919, 5.029, 8.876], [3.702, 10.877, 5.936], [8.433, 4.902, 1.866], [6.631, 10.968, 5.667], [8.79, 8.099, 9.264], [5.531, 4.889, 0.791], [10.981, 7.319, 5.551], [10.989, 4.525, 0.099], [9.752, 2.668, 3.094], [9.912, 10.745, 5.056], [4.392, 10.692, 0.357], [3.128, 2.731, 8.042], [3.116, 5.39, 11.381], [9.358, 7.407, 0.711], [7.976, 7.07, 3.459], [10.515, 5.033, 6.965], [4.712, 1.739, 4.205], [3.05, 0.275, 9.662], [0.582, 7.341, 11.081], [8.039, 0.533, 3.395], [0.635, 2.388, 8.729], [1.115, 9.892, 5.85], [10.36, 8.818, 3.001], [8.303, 10.332, 7.939], [6.708, 2.982, 2.822], [1.987, 6.169, 6.232], [1.128, 3.327, 2.34], [2.602, 2.707, 10.81], [4.527, 10.548, 3.228], [5.435, 2.384, 0.036], [8.379, 1.794, 6.166], [8.032, 4.066, 4.779], [5.474, 11.165, 8.07], [5.91, 2.293, 6.991], [10.425, 0.072, 2.108], [5.315, 8.698, 6.915], [3.435, 7.82, 10.741], [2.415, 3.234, 5.459], [5.585, 7.515, 1.079], [5.262, 4.906, 9.146], [7.217, 6.047, 10.524], [1.528, 8.1, 3.472], [3.427, 1.724, 1.721], [10.721, 6.13, 2.975], [1.813, 10.281, 1.383], [9.11, 10.579, 11.211], [5.961, 8.185, 9.619], [2.182, 0.804, 4.154], [8.247, 1.436, 0.69], [5.311, 4.538, 5.159], [4.339, 7.496, 3.817], [7.341, 1.216, 9.384], [0.107, 7.174, 8.344], [11.106, 1.839, 5.857], [0.633, 0.508, 11.163], [7.268, 6.337, 7.508], [0.183, 11.16, 8.285], [8.398, 8.363, 6.164], [7.412, 10.183, 1.775]], "Zr": [[9.58, 1.27, 4.632], [5.025, 6.413, 10.872], [2.647, 2.806, 3.58], [3.908, 3.612, 0.751], [2.689, 0.426, 0.239], [1.89, 6.936, 9.565], [7.278, 8.381, 7.904], [6.268, 2.86, 5.092], [7.325, 0.526, 7.404]]}}, "structure_relaxed_by_dft": {"cubic_cell_side_angstrom": 11.399, "positions_angstrom": {"Al": [[8.288, 3.644, 3.084], [8.57, 0.701, 10.465], [0.362, 6.269, 6.848], [0.092, 0.877, 9.548], [11.286, 7.538, 3.828], [6.96, 5.314, 8.864], [9.122, 6.484, 2.208], [5.242, 10.346, 6.486], [1.98, 3.316, 9.252], [8.688, 0.039, 1.731], [3.839, 0.222, 4.371]], "La": [[5.652, 5.856, 3.064], [5.783, 0.796, 1.986], [4.875, 1.801, 9.16], [10.548, 9.402, 7.145], [11.076, 9.449, 0.615], [1.107, 5.54, 1.479], [7.98, 9.53, 4.104], [2.918, 8.199, 5.643], [3.628, 4.653, 6.841], [10.865, 2.368, 1.028], [9.935, 6.219, 9.99], [7.502, 8.607, 11.369], [3.725, 8.821, 1.874], [7.359, 3.724, 0.001], [0.614, 10.455, 3.703], [8.751, 6.118, 5.632], [4.053, 9.558, 9.308], [1.701, 1.016, 6.728], [9.909, 2.995, 7.723]], "O": [[2.783, 7.984, 8.201], [8.3, 4.178, 9.086], [3.531, 4.405, 2.592], [9.921, 1.614, 9.877], [1.824, 4.999, 8.824], [3.696, 10.867, 5.939], [8.42, 4.876, 1.839], [6.617, 10.972, 5.653], [8.798, 8.079, 9.226], [5.5, 4.895, 0.784], [10.971, 7.304, 5.561], [11.001, 4.54, 0.097], [9.722, 2.667, 3.102], [9.892, 10.701, 5.058], [4.4, 10.713, 0.323], [3.128, 2.741, 8.036], [3.086, 5.406, 11.256], [9.349, 7.389, 0.708], [7.954, 7.053, 3.439], [10.473, 5.078, 7.061], [4.703, 1.745, 4.193], [2.985, 0.25, 9.61], [0.603, 7.342, 11.112], [8.007, 0.542, 3.384], [0.636, 2.35, 8.706], [1.141, 9.862, 5.852], [10.342, 8.8, 3.003], [8.282, 10.316, 7.93], [6.667, 2.998, 2.817], [1.972, 6.144, 6.179], [1.083, 3.318, 2.357], [2.579, 2.694, 10.784], [4.512, 10.538, 3.225], [5.408, 2.385, 0.016], [8.371, 1.807, 6.148], [7.985, 4.1, 4.756], [5.479, 11.122, 8.065], [5.898, 2.284, 6.977], [10.409, 0.096, 2.161], [5.324, 8.676, 6.882], [3.435, 7.851, 10.805], [2.419, 3.222, 5.451], [5.606, 7.506, 1.076], [5.256, 4.908, 9.145], [7.215, 6.046, 10.497], [1.526, 8.061, 3.429], [3.412, 1.745, 1.715], [10.688, 6.11, 2.989], [1.816, 10.262, 1.365], [9.11, 10.586, 11.211], [5.954, 8.172, 9.604], [2.181, 0.798, 4.14], [8.247, 1.46, 0.688], [5.273, 4.539, 5.143], [4.352, 7.496, 3.81], [7.317, 1.224, 9.37], [0.172, 7.213, 8.361], [11.093, 1.79, 5.859], [0.615, 0.524, 11.167], [7.257, 6.323, 7.485], [0.166, 11.107, 8.298], [8.37, 8.347, 6.141], [7.403, 10.175, 1.755]], "Zr": [[9.578, 1.25, 4.616], [5.033, 6.429, 10.837], [2.622, 2.807, 3.567], [3.884, 3.622, 0.717], [2.676, 0.438, 0.228], [1.941, 6.865, 9.623], [7.263, 8.367, 7.881], [6.247, 2.86, 5.08], [7.318, 0.537, 7.384]]}}, "run_times": ["melt and quench on the learned potential PET-MAD-S 1.6 (with VASP's single points, to correct its pressure), 6 runs (102 atoms): 8,318 to 8,882 s each on 4 vCPUs (AMD EPYC).", "r²SCAN+rVV10 relaxation in VASP, 6 runs (102 atoms): 332 to 1,400 s each on 16 vCPUs (AMD EPYC, Intel Xeon).", "r²SCAN response to a field in VASP, 4 runs (102 atoms): 1,962 to 3,573 s each on 16 vCPUs (AMD EPYC, Intel Xeon).", "r²SCAN+rVV10 force constants in VASP, 4 runs (102 atoms): 772 to 1,973 s each on 16 vCPUs (AMD EPYC, Intel Xeon).", "r²SCAN+rVV10 elastic constants in VASP, 6 runs (102 atoms): 1,376 to 2,970 s each on 16 vCPUs (AMD EPYC, Intel Xeon).", "HSE06 levels in VASP, 4 runs (102 atoms): 460 to 773 s each on 16 vCPUs (AMD EPYC).", "r²SCAN optical spectrum in VASP, 4 runs (102 atoms): 865 to 1,169 s each on 16 vCPUs (Intel Xeon)."]}